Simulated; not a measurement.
{"formula": "C15H19ClN2Pd", "space_group": "P-1", "property": "band gap", "method": {"name": "HSE06, without phonons or spin–orbit coupling, but for the values that name the coupling", "program": "dft", "known_error": ""}, "notes": ["If this gap lies between the filled and the empty d levels of Pd, excitations within that shell can absorb light far below it.", "HSE06's band edges were sought on its k-mesh, at points where the ground state's bands lie at or near their edges, and where its own levels pointed to a narrower gap. So a place that symmetry doesn't fix is usually taken from those bands, and is only rough.", "Coordinates of k are in the reciprocal axes of the conventional cell."], "structure": {"cell": {"a": 8.238, "b": 9.527, "c": 10.739, "alpha": 113.25, "beta": 104.7, "gamma": 99}, "sites": [["N", "2i", 0.0952, 0.2578, 0.3605], ["N", "2i", 0.2313, 0.7301, 0.7743], ["H", "2i", 0.0429, 0.7835, 0.0865], ["H", "2i", 0.0025, 0.7476, 0.9047], ["H", "2i", 0.0377, 0.3723, 0.786], ["H", "2i", 0.0484, 0.2776, 0.6088], ["H", "2i", 0.116, 0.1098, 0.7077], ["H", "2i", 0.1137, 0.9414, 0.0489], ["H", "2i", 0.1859, 0.9019, 0.4239], ["H", "2i", 0.2317, 0.4351, 0.7531], ["H", "2i", 0.24, 0.9696, 0.8941], ["H", "2i", 0.2882, 0.6865, 0.6982], ["H", "2i", 0.3146, 0.9363, 0.7493], ["H", "2i", 0.2965, 0.3409, 0.9482], ["H", "2i", 0.3118, 0.789, 0.2341], ["H", "2i", 0.4182, 0.2375, 0.2296], ["H", "2i", 0.358, 0.3748, 0.4686], ["H", "2i", 0.4317, 0.1492, 0.508], ["H", "2i", 0.31, 0.3596, 0.1724], ["H", "2i", 0.411, 0.283, 0.7466], ["H", "2i", 0.4772, 0.5586, 0.7001], ["Pd", "2i", 0.0125, 0.4477, 0.3353], ["C", "2i", -0.0071, -0.005, 0.3321], ["C", "2i", 0.0357, 0.8763, 0.6914], ["C", "2i", 0.0978, 0.8139, 1.015], ["C", "2i", 0.089, 0.39, 0.7068], ["C", "2i", 0.1613, 0.0019, 0.4053], ["C", "2i", 0.2133, 0.8862, 0.7816], ["C", "2i", 0.2687, 0.7751, 0.0237], ["C", "2i", 0.2579, 0.2643, 0.4307], ["C", "2i", 0.297, 0.1382, 0.4532], ["C", "2i", 0.3343, 0.7395, 0.9097], ["C", "2i", 0.3641, 0.7674, 0.1473], ["C", "2i", 0.4164, 0.3059, 0.9548], ["C", "2i", 0.4358, 0.3358, 0.201], ["C", "2i", 0.4933, 0.701, 0.9201], ["C", "2i", 0.4805, 0.2737, 0.8419], ["Cl", "2i", 0.2816, 0.6434, 0.4616]], "relaxed_in": "r²SCAN+rVV10", "starting_structure": "a measured one from the Crystallography Open Database"}, "values": {"band_gap_eV": 3.43, "gap_type": "indirect, but nearly direct", "valence_top_at": "zone-boundary point k = (0, 0, 0.5)", "conduction_bottom_at": "near k = (0.24, 0.52, −0.43)", "least_direct_gap_eV": 3.44, "least_direct_gap_at": "near k = (0.24, 0.52, −0.43)", "band_gap_with_spin_orbit_eV": 3.41}, "ground_state": {"method": "r²SCAN+rVV10", "program": "dft", "energy_above_hull_meV_per_atom": 165, "band_gap_eV": 2.33, "magnetic_order": "none"}, "notes_on_the_results": {"notes": ["The gap with spin–orbit coupling is HSE06's, less the 0.02 eV that the coupling takes from the gap in r²SCAN on this structure.", "The remaining notes are on the crystal's structure and ground state.", "Its volume ends 7% smaller than in the measured structure from which it began. The calculation leaves out thermal and zero-point expansion."]}, "run_times": {"this_property": ["HSE06 single point with band energies (76 atoms, 12 k-points, bands at 6 k-points): 53 s on 32 vCPUs (Intel Xeon).", "r²SCAN single point, 2 runs (76 atoms): 16 s (18 k-points) and 51 s (72 k-points) on 16 vCPUs.", "r²SCAN single point with band energies, 2 runs (76 atoms, 18 k-points): 46 s (bands at 23 k-points) and 63 s (bands at 70 k-points) on 16 vCPUs (Intel Xeon).", "r²SCAN+SOC single point with band energies (76 atoms, 18 k-points, with a search for the band edges over many further k-points): 60 s on 16 vCPUs (Intel Xeon).", "Together these used 91 vCPU-minutes.", "Of these, the runs added for a study of the band edges with spin–orbit coupling (methods run: r²SCAN, r²SCAN+SOC) used 63 vCPU-minutes.", "A calculation may also rest on runs that weren't added for it."]}}